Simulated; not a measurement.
{"formula": "Mg3HgSe4", "space_group": "Pmn2_1", "property": "point defect", "of": {"defect": "V on Mg's site", "site": ["Mg", "4b", 0.2496, 0.3337, 0.4996]}, "method": {"name": "r²SCAN+rVV10 supercell at one k-point, searched from several starting structures in PBEsol, corrected for its size, and set against HSE06's band edges", "program": "VASP 6.6.1, with our DFT code for the band edges and the permittivity, and pydefect 0.10.1 for the correction", "known_error": "Twenty-nine levels of Ti to Cu, nearly all in tetrahedral semiconductors, were 0.2 eV from measured ones on average, but both in gaps of over 3.5 eV were 0.8 too high; formation energies were 0.5 eV off for Schottky and Frenkel pairs, nearly all in halides, and a like calculation of neutral oxygen vacancies was 0.8 eV off."}, "notes": ["Charges from +3 to −3 were calculated, in a supercell of 48 atoms whose images lie 10.1 Å apart. There, at one mean-value k-point, away from Γ, VASP relaxed 42 defect structures with PBEsol, and then, with r²SCAN+rVV10, the best at each charge that the defect held. A relaxation stops, often at its first step in the second functional, once it is predicted to gain under 4 meV more in the first or 8 meV in the second, and that gain is counted. One that runs out of steps may have up to 50 meV left. The size correction (after Kumagai and Oba) uses a static permittivity of 8.5 to 9.2 by axis. Of two sites it is on the one that is lowest at a charge of +3, by 0.04 eV in PBEsol. Its other charges were started only there, and on another site its levels may differ.", "Where V has a partly filled d or f shell, its levels are less sure, since r²SCAN misplaces such a shell.", "The remaining notes are on the crystal's structure and ground state.", "The gap in r²SCAN+rVV10 is typically 20 to 30% too narrow, by our tests."], "caution": "Some of these results are doubtful; see the notes after them.", "structure": {"cell": {"a": 8.466, "b": 7.33, "c": 6.896}, "sites": [["Mg", "2a", 0, 0.1674, 0], ["Mg", "4b", 0.2496, 0.3337, 0.4996], ["Hg", "2a", 0, 0.833, 0.5028], ["Se", "2a", 0, 0.1767, 0.372], ["Se", "2a", 0, 0.8342, 0.8905], ["Se", "4b", 0.2425, 0.3378, 0.8718]], "relaxed_in": "r²SCAN+rVV10", "starting_structure": "a calculated one from the Alexandria database"}, "values": {"host_band_gap_eV": 2.57, "stable_charges": [2, 1, 0], "transition_levels": [{"charges": "+2/+1", "above_valence_band_eV": 0.38, "below_conduction_band_eV": 2.19}, {"charges": "+1/0", "above_valence_band_eV": 1.84, "below_conduction_band_eV": 0.72}], "formation_energy_with_fermi_level_at_valence_band_top_eV": {"+3": -0.86, "+2": -0.87, "+1": -0.49, "0": 1.36, "-1": 4.46, "-2": 6.56}, "formation_energy_with_fermi_level_in_mid_gap_eV": 0.8, "growth_for_these_energies": {"favours_the_defect": "most", "chemical_potentials_from_elements_at_0_K_eV": {"V": -1.78, "Mg": -2.44}, "in_equilibrium_with": ["the phases into which the crystal would decompose, in its place", "elemental Hg", "solid HgSe from the Materials Project", "solid MgSe from the Materials Project", "solid V₃Se₄ from the Materials Project"]}, "unpaired_electrons": {"+2": 1, "+1": 2, "0": 3}, "capture_of_a_carrier": {"charge_before": 0, "captures": "hole", "zero_phonon_line_eV": 1.85, "relaxation_energy_eV": 0.48, "mean_phonon_energy_meV": 23, "huang_rhys_factor": 21.4, "classical_barrier_to_nonradiative_capture_eV": 0.96, "emission_peak_if_radiative_eV": 1.36, "emission_width_at_300_K_eV": 0.38}}, "ground_state": {"method": "r²SCAN+rVV10", "program": "our DFT code", "energy_above_hull_meV_per_atom": 30, "magnetic_order": "none"}, "notes_on_the_results": {"notes": ["Aligned by the mean electrostatic potential, HSE06's valence-band top lies 0.31 eV below r²SCAN+rVV10's, and its conduction-band bottom 0.17 eV above r²SCAN+rVV10's, whose gap is 2.09 eV with the supercell's settings. These values leave out spin–orbit coupling, which narrows the ground state's gap by 0.10 eV. Unless it is said below, a deep level stays put while those edges move, so its depth changes by that edge's shift.", "No negative state was found to be stable in the gap (though the crossing (0/−2) lies only 0.03 eV inside the conduction band).", "At a charge of +2, with one unpaired electron and 84% of the atoms' spin on one V, it has 4 Se at 2.39 Å, where Mg had 4 Se at 2.56 Å. At a charge of +1, with two unpaired electrons and 92% of the atoms' spin on one V, it has 4 Se at 2.47 Å, where Mg had 4 Se at 2.56 Å. At a charge of 0, with three unpaired electrons and 94% of the atoms' spin on one V, it has 4 Se at 2.55 Å, where Mg had 4 Se at 2.56 Å.", "These energies put the crystal 30 meV per atom above its competing phases of other formulas, which is within the functional's error, so it is taken as level with them, which narrows the chemical potentials' range or fixes them.", "At a charge of 0 the defect can capture a hole from the valence-band top, which frees 1.85 eV. The atoms then move, by 5.0 amu^½ Å in mass-weighted distance, and give 0.48 eV to phonons, so the emission peaks at 1.36 eV. Of that relaxation, 0.14 eV is the correction for the cell's size, mostly for the ions' polarisation beyond it. The motion and its forces are only those within the cell. By the forces that set off that motion, the phonons' mean energy is 23 meV, and so the Huang–Rhys factor is 21. That makes the band 0.25 eV wide at half its height in the cold, and 0.38 eV at 300 K. The two states' parabolas cross 0.96 eV up, which is the classical barrier to capture without light. Any error in HSE06's gap passes into these energies. Stiff modes rule the phonons' mean energy, so the Huang–Rhys factor is a lower bound. This isn't the light of a transition within V's own d or f shells, which wasn't calculated. In our tests in GaN, this method's emission peaks were 0.15 to 0.9 eV too low.", "With the Fermi level at the valence-band top, the formation energy is 10.38 eV at a charge of −3. By these runs that charge is never stable, and in a larger cell the defect may not keep it.", "With the Fermi level less than 0.49 eV above the valence-band top its energy is below zero, so it would form until it had pushed the Fermi level back.", "Only the nearest neighbours are listed, so longer bonds may be left out. HSE06 often makes so wide a gap too narrow, by a few tenths of an eV or, in the widest, by over 2 eV, so levels may lie further from one edge or both than is given, and one just inside the true gap may be missed. The edges' error also passes into the formation energies of charged states, and of those with a shallow or localised carrier."]}, "run_times": {"this_property": ["Our DFT code, r²SCAN single point, 2 runs (16 atoms): 12 s (24 k-points) and 42 s (96 k-points) on 4 vCPUs (AMD EPYC).", "Our DFT code, r²SCAN single point with band energies (16 atoms, 24 k-points, bands at 54 k-points): 20 s on 16 vCPUs (AMD EPYC).", "Our DFT code, r²SCAN single point with band energies, 2 runs (16 atoms): 24 s (24 k-points, bands at 9 k-points) and 34 s (54 k-points, bands at 4 k-points) on 4 vCPUs (AMD EPYC).", "Our DFT code, HSE06 single point with band energies (16 atoms, 36 k-points, bands at 1 k-point): 3.1 min on 16 vCPUs (AMD EPYC).", "Our DFT code, r²SCAN DFPT Γ-point phonons, permittivity and Born charges with their ground state (16 atoms, 36 k-points, further k-points of its own for the field's response): 2.1 min on 16 vCPUs (AMD EPYC).", "pydefect, finite-size charge corrections, 46 runs: 2 to 4 s each on 4 vCPUs (AMD EPYC), summing to 1.9 min.", "Its runs, timed or not, include those on the perfect crystal, and any on an element, but not those behind its hull of competing phases."]}}